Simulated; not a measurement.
{"fragment": "BHCl2", "formula": "BHCl2", "face": "Co(0001)", "about": "Part of a network of reactions for the thermal atomic layer deposition of Co on itself. The slab was cut from the crystal at rev-vdW-DF2's lattice (a = 2.478, c = 4.003 Å), and is 6.0 Å thick, with its lowest 50% of atoms held. It's a magnet in rev-vdW-DF2, with up to 1.7 μB on an atom, and the learned potentials that proposed its structures take no spin. In rev-vdW-DF2's tests of this slab with Cl, CO and an adatom, a finer k-mesh than the energies' moved an energy of adsorption by up to 0.02 eV (1.2%), a wider cell (where the site was the same) by 0.01 eV (0.7%), and more held layers by 0.02 eV (0.9%), where the percentages are of those energies' mean size. r²SCAN+rVV10 makes the clean slab a stronger magnet than rev-vdW-DF2 does (1.80 μB an atom against 1.67), and can stand apart on it: counted from CH₄ and H₂, it puts a C atom 0.67 eV higher, against at most 0.13 on the pure metals without spin.", "method": "Plane-wave PAW DFT. rev-vdW-DF2 made the structures and vibrations, from starts that learned potentials proposed, and r²SCAN+rVV10, optB88-vdW and RPBE are single points on those structures. optB88-vdW is close kin to rev-vdW-DF2, so their agreement shows little, and RPBE has no dispersion, so it binds large fragments too weakly. A star marks what is adsorbed. Each fragment is alone in its cell on a clean face, where a film that grows is crowded and rough. Energies are electronic, with no zero-point energy unless they say so. The slab is Co64, with its lowest 32 atoms held, in a cell of 0.85 nm² by 22.5 Å, with a dipole correction. Its k-mesh is 2×2 shifted for structures and 3×3 shifted for energies, which are extrapolated from a Gaussian smearing of 0.2 eV. Each energy had a search for lower electronic states. rev-vdW-DF2's also tested for a magnet, and the other methods have spin only where it found one. Free molecules and solids were relaxed in rev-vdW-DF2 too, in cells and meshes of their own, and each method has one cutoff for them and the slab. Atoms count as bonded within 1.22 times the sum of their covalent radii plus 0.1 Å, and hollows of different stacking aren't told apart. Wavenumbers are with the slab held still, so by the reduced mass the stretch of a bond to one of its atoms is too low, by up to about half where that atom is much the lighter.", "search": "The learned potential PET-MAD relaxed 112 starts, which were made by docking it at random sites. It then tried 64 changes to the lowest. Another learned potential relaxed 144 more starts. DFT relaxed 3 of the proposed structures.", "known_errors": ["Against 9 binding energies of H, O and small molecules on Ru, Rh and Ir, derived from measurements, the mean absolute error was 0.33 eV (29% of the mean size) in rev-vdW-DF2, 0.49 (43%) in r²SCAN+rVV10, 0.33 (29%) in optB88-vdW and 0.29 (25%) in RPBE. In rev-vdW-DF2, all of them were too strong. RPBE's error is mostly that of NH₃ and two alkanes, which it binds too weakly or not at all. In rev-vdW-DF2, 7 differences between them of over 0.2 eV (0.61 on average) were 25% off, and 100% had the right sign. So rev-vdW-DF2 missed our pass mark (0.2 eV and 25%, with differences under 50% off and 85% right in sign). Trends between faces are barely tested. No measured case had a halogen, a precursor or a large ligand, or was on Mo or a compound.", "A random 75 early fragments were searched again, about three times as hard and from another seed. In rev-vdW-DF2 that found a state over 0.1 eV lower (3% of a mean formation energy) in 6 of them, by at most 0.8 eV. The larger ones among them had had about 50 to 65 starts on PET-MAD, where later ones have 112."], "first_starts_that_became_something_else_on_PET-MAD": {"BCl* + Cl* + H*": 17, "BHCl* + Cl*": 11, "BCl2* + H*": 4, "BH* + 2 Cl*": 3}, "adsorption_energy_eV": {"reaction": "BHCl2(g) → BHCl2*", "rev-vdW-DF2": -1.66, "r²SCAN+rVV10": -1.89, "optB88-vdW": -1.55, "RPBE": -0.55, "range": "1.34 eV, 95% of their mean size (0.34 eV without RPBE)", "signs": "agree"}, "formation_energy_eV": {"reaction": "2 HCl(g) + BH3(g) → BHCl2* + 2 H2(g)", "rev-vdW-DF2": -3.45, "r²SCAN+rVV10": -3.66, "optB88-vdW": -3.34, "RPBE": -2.17, "range": "1.49 eV, 47% of their mean size (0.32 eV without RPBE)", "signs": "agree"}, "desorption": {"about": "Whole, by detailed balance with an ideal gas, assuming that every collision sticks with no barrier, on 15 sites a nm². It may react sooner. The adsorbate's atoms vibrate harmonically on a rigid slab, with imaginary modes and those under 50 cm⁻¹ raised to that, which understates the entropy of what is loosely bound.", "°C": [200, 300, 400], "rev-vdW-DF2_zero_point_change_on_adsorbing_eV": -0.01, "free_energy_of_adsorption_at_10_Pa_eV": {"rev-vdW-DF2": [-0.41, -0.16, 0.1], "r²SCAN+rVV10": [-0.64, -0.38, -0.13], "optB88-vdW": [-0.3, -0.05, 0.21], "RPBE": [0.7, 0.96, 1.21]}, "log10_rate_constant_per_s": {"rev-vdW-DF2": [-0.4, 2.5, 4.6], "r²SCAN+rVV10": [-2.9, 0.5, 2.9], "optB88-vdW": [0.7, 3.5, 5.4], "RPBE": [11.5, 12.4, 13.0], "range": [14.4, 11.9, 10.1], "range_without_RPBE": [3.6, 3.0, 2.5]}}, "in_rev-vdW-DF2": {"bonded": "Cl to 1 Co (×2); B to 3 Co; H to 1 Co", "bonds_to_the_slab_Å": {"Cl1–Co(s)": [2.4], "B2–Co(s)": [2.03, 2.19, 2.21], "H3–Co(s)": [1.69], "Cl4–Co(s)": [2.4]}, "own_bonds_Å": {"Cl1–B2": 1.88, "B2–H3": 1.3, "B2–Cl4": 1.88}, "bader_charge_e": -0.52, "bader_charges_e": {"Cl1": -0.6, "B2": 1.11, "H3": -0.44, "Cl4": -0.6}, "work_function_eV": {"clean": 5.21, "with_it": 4.99}, "d_band_centre_of_the_bonded_atoms_when_clean_eV": -1.39, "moment_of_the_cell_μB": {"clean": 106.89, "with_it": 106.08}, "largest_move_of_a_slab_atom_Å": 0.08, "wavenumbers_cm-1": "46 80 99 158 172 255 387 570 582 770 1208 1844", "poses_and_their_eV_above_it_on_the_structures_mesh": [["Cl to 1 Co (×2); B to 3 Co; H to 1 Co", 0.0], ["Cl to 1 Co (×2); B to 3 Co; H to 1 Co", 0.02]], "structure_Å": "Cl1 0.00 0.00 2.45; B2 -0.18 1.68 1.63; H3 0.94 2.34 1.74; Cl4 -1.56 2.65 2.45; Co(s) -0.35 0.15 0.08; Co(s) -1.61 2.33 0.08; Co(s) 0.92 2.34 0.05"}, "run_times": ["a search for a fragment's poses with the learned potential PET-MAD (68 atoms): 434 s on 16 vCPUs (AMD EPYC).", "relaxations with a learned potential, and not DFT (68 atoms): 13 s on one shared H100.", "rev-vdW-DF2 relaxation of a slab, 4 runs (64 to 68 atoms): 82 to 195 s each on 16 vCPUs (AMD EPYC, Intel Xeon).", "rev-vdW-DF2 single point on a slab, with a search for lower electronic states, 3 runs (64 to 68 atoms): 138 to 438 s each on 16 vCPUs (Intel Xeon).", "r²SCAN+rVV10 single point on a slab, with a search for lower electronic states, 2 runs (64 to 68 atoms): 241 to 384 s each on 16 vCPUs (AMD EPYC).", "optB88-vdW single point on a slab, with a search for lower electronic states, 2 runs (64 to 68 atoms): 147 to 277 s each on 16 vCPUs (AMD EPYC, Intel Xeon).", "RPBE single point on a slab, with a search for lower electronic states, 2 runs (64 to 68 atoms): 124 to 147 s each on 16 vCPUs (AMD EPYC).", "rev-vdW-DF2 force constants of an adsorbate by finite differences in the DFT code (68 atoms): 465 s on 16 vCPUs (AMD EPYC)."]}